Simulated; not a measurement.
{"material": "amorphous Si₂N₂O", "defect": "Ir in place of Si", "method": "These results are calculated by density functional theory, in the hybrid HSE06 unless a key names another functional. The film is modelled by 6 periodic cells, with no surface, which were chosen from 32 for a low energy, a wide gap and few dangling bonds. First the learned potential PET-MAD-S 1.6 quenched 1 from the melt at about 60 K/ps, with springs to keep hot anions from pairing; learned NEP potentials quenched 5 from the melt at about 4 K/ps and a chosen density, with springs against gas molecules, and the learned PET-MAD-S 1.6 annealed those. r²SCAN then aged each by keeping whichever of over 100 local disturbances lowered it, and r²SCAN+rVV10 relaxed it to zero stress. Plain r²SCAN then relaxed its atoms once more. Each site is a random Si atom of a cell. The film only relaxes about the defect, and isn't melted or annealed with it, so an impurity that was there during growth may be bonded otherwise. Our plane-wave PAW DFT code relaxed each charge at fixed volume and spin, first in r²SCAN (500 eV) from distorted starts and from the neighbouring charges' structures, and then in HSE06 (450 eV) from the best of those, at the k-point (¼, ¼, ¼), with Γ too for the band edges. Spin–orbit coupling and zero-point motion are left out. Charged cells have Kumagai and Oba's correction, and vertical levels that of Gake et al., both in our own code, with the film's dielectric constants from perturbation theory in r²SCAN, at Γ in one to three of its cells. A carrier that is trapped away from the defect gets a point charge of its own, even in a neutral cell. Where such a neutral has one pair and no spin, the defect's point charge is shifted by the dipole of the ions' moves. With a distant carrier the correction is rough, and can be off by more than the error stated below.", "known_error": "In our tests, mostly on vacancies, H and main-group guests in oxides and nitrides, a site's thermodynamic level in HSE06 moved by 0.05 eV in VASP at the same structures (root mean square), by 0.2 in a cell four times as large, and by 0.2 with 60% more starts, which moved a mean of six sites by 0.1. Most hardly moved, and a few by 1 eV or more. Those starts moved HSE06's vertical levels by 0.4 eV, and formation energies in both HSE06 and r²SCAN by 0.2, apart from two sites in Si₃N₄. Where we compared them, HSE06's gaps of such cells lay from about 1.5 eV under measured ones (SiO₂ and AlN) to about 1 over (Nb₂O₅), so whether a level near an edge is in a real film's gap isn't settled.", "check_against_measurements": "We found no measured level of an identified defect in an amorphous nitride. In HSE06, eleven vertical levels in amorphous oxides were 0.9 eV from measured absorption, photoemission and detrapping energies (root mean square), which misses our bar of 0.6, though an absorption also has the attraction that these leave out. The error in a change was 1.2 eV, against 2.1 for predicting none. HSE06's thermodynamic levels in two silicate glasses failed against redox potentials in melts: under 80% of pairs were in order, and changes were worse than predicting none. A melt compensates each charge and these cells don't, and the errors follow the defect's charge, by about 1 eV for each unit.", "definitions": "A level is the Fermi level at which two relaxed charges are equal in energy, whatever barrier lies between them. A vertical level keeps the atoms of its first charge, and has no attraction between electron and hole. Each method's edges are its own highest filled and lowest empty levels of the same cell with nothing added. They can be tail states, and they and the film's own traps can lie on the miscoordinated atoms that a fast quench leaves. U is the level at which a charge gains an electron less that at which it loses one. It is given only at sites where every carrier is on or beside the defect, and the spin on the Ir changes in both steps with no bond between anions made or broken, so its mean needn't be the difference of the mean levels. A carrier counts as spread if under about half of it lies in a sphere of 15 atoms' volume. So small a cell can't hold a shallow, hydrogen-like state. A state with no unpaired electron is spin-restricted. Each method has its own state of each charge, which is the lowest that it found before any correction, except that one with a spread carrier has to be 0.7 eV lower to count, and one with a carrier trapped elsewhere 0.5 eV. Charges that weren't tried can be lower, as the film itself can trap further carriers. A bond is any contact within 0.45 Å of the covalent radii's sum that no third atom bridges at over 80°. But two cations, or two anions, that have two N or O neighbours in common count as bonded only if they share a filled orbital near the gap. Formation energies have the Fermi level at the method's own valence edge, and exchange atoms with fcc Ir and Si. They leave out what the glass itself gained, where undoing the defect shows a gain. If the Ir held all the change, its formal valence would be the charge plus 4. An atom's spin or share is that in its Voronoi cell. Where a state lists contacts between the film's cations, two that have an N or O neighbour in common appear only if they share a filled orbital near the gap. A real bond can be missing from that list.", "charges_tried": ["+1", "0", "−1", "−2"], "charges_left_out_as_too_large_for_the_cell": ["−3"], "site": "5 of 6", "place_angstrom": [9.74, 10.73, 10.17], "bonds_of_the_Si_that_was_there_in_r2scan": "O at 1.60, N at 1.71, N at 1.74, N at 1.75 Å", "the_host_cells_atoms_by_number_of_bonds_in_r2scan": {"N": {"2": 1, "3": 41, "4": 2}, "O": {"2": 22}, "Si": {"4": 43, "5": 1}}, "structure_before_relaxing_made_from_the_r2scan_host": {"lattice_angstrom": [[11.337, 0.254, -0.166], [0.25, 10.984, -0.148], [-0.163, -0.148, 10.613]], "positions_angstrom": {"N1": [8.77, 9.13, 2.86], "N2": [8.17, 6.69, 4.06], "N3": [2.21, 6.44, 2.21], "N4": [10.74, 3.15, 1.56], "N5": [10.92, 9.67, 0.27], "N6": [0.51, 2.91, 10.1], "N7": [9.17, 7.46, 9.51], "N8": [11.46, 5.09, 3.51], "N9": [9.17, 4.62, 10.14], "N10": [5.64, 9.97, 2.73], "N11": [2.77, 4.83, 10.33], "N12": [8.68, 7.69, 6.68], "N13": [3.48, 1.18, 2.65], "N14": [6.34, 8.63, 5.38], "N15": [10.79, 10.63, 2.88], "N16": [7.32, 0.22, 6.13], "N17": [9.13, 4.55, 5.44], "N18": [8.39, 0.29, 0.86], "N19": [7.36, 4.24, 8.06], "N20": [2.13, 9.41, 2.17], "N21": [6.39, 2.25, 1.66], "N22": [6.63, 4.73, 0.22], "N23": [3.69, 10.61, 0.24], "N24": [2.83, 3.4, 8.26], "N25": [6.66, 5.74, 5.85], "N26": [4.66, 9.15, 8.93], "N27": [-0.02, 8.02, 7.86], "N28": [7.24, 9.33, 8.19], "N29": [7.6, 2.59, 5.81], "N30": [10.2, 1.32, 5.37], "N31": [10.31, 1.21, 9.96], "N32": [4.44, 4.2, 2.03], "N33": [9.78, 2.94, 7.61], "N34": [3.45, 2.3, 0.21], "N35": [5.73, 0.41, 10.11], "N36": [-0.3, 5.66, 1.09], "N37": [4.19, 8.08, 0.94], "N38": [4.15, 10.43, 4.59], "N39": [1.0, 0.55, 1.45], "N40": [5.65, 1.64, 4.31], "N41": [7.08, 4.03, 3.27], "N42": [8.21, 1.09, 3.54], "N43": [3.41, 0.74, 8.56], "N44": [2.04, 3.66, 2.07], "O45": [8.64, 6.83, 1.38], "O46": [0.62, 1.98, 3.82], "O47": [2.84, 9.79, 6.75], "O48": [6.75, 6.8, 8.35], "O49": [4.02, 7.91, 3.65], "O50": [6.67, 9.06, 0.22], "O51": [5.06, 2.29, 6.97], "O52": [0.52, 1.46, 7.72], "O53": [2.27, 8.54, 9.3], "O54": [2.73, 1.44, 6.12], "O55": [5.36, 10.58, 6.89], "O56": [0.43, 7.13, 10.02], "O57": [11.25, 7.84, 2.88], "O58": [0.29, 3.57, 5.98], "O59": [11.05, 6.5, 5.73], "O60": [10.46, 8.98, 5.14], "O61": [1.41, 10.69, 4.75], "O62": [4.72, 5.31, 7.98], "O63": [9.66, 9.9, 8.8], "O64": [2.25, 6.2, 8.05], "O65": [7.69, 2.3, 9.94], "O66": [6.42, 7.59, 2.35], "Si67": [3.5, 2.73, 1.89], "Si68": [10.39, 7.86, 6.36], "Si69": [8.01, 7.57, 2.63], "Si70": [0.58, 3.35, 2.93], "Si71": [7.11, 1.43, 0.35], "Si72": [10.76, 5.04, 5.11], "Si73": [2.3, 3.22, 9.9], "Si74": [8.93, 10.81, 2.35], "Si75": [6.29, 5.47, 7.53], "Si76": [7.59, 3.95, 9.79], "Si77": [2.58, -0.01, 1.77], "Si78": [4.69, 0.44, 3.59], "Si79": [3.08, 7.94, 2.29], "Si80": [6.16, 4.05, 1.64], "Si81": [10.33, 8.99, 3.55], "Si82": [6.17, 1.63, 5.98], "Si83": [8.44, 3.68, 6.85], "Si84": [0.15, 1.75, 0.7], "Si85": [1.32, 7.36, 8.69], "Si86": [10.75, 4.36, 0.34], "Si87": [8.49, 1.17, 5.27], "Si88": [0.49, 6.15, 2.53], "Si89": [9.52, 6.41, 0.11], "Si90": [6.78, 9.85, 6.6], "Si91": [10.94, 2.48, 6.42], "Si92": [6.19, 9.74, 9.46], "Si93": [2.82, 10.85, 5.51], "Si94": [10.83, 2.22, 8.73], "Si95": [7.42, 7.27, 5.51], "Si96": [6.92, 2.29, 3.3], "Si97": [4.01, 0.77, 10.15], "Si98": [7.69, 5.04, 4.53], "Si99": [-0.05, 0.58, 4.32], "Si100": [3.54, 8.89, 10.19], "Si101": [3.5, 2.04, 7.45], "Si102": [8.02, 7.8, 8.29], "Si103": [5.09, 9.05, 4.19], "Si104": [0.59, 9.96, 1.65], "Si105": [10.56, 8.5, 9.36], "Si106": [3.0, 5.06, 1.48], "Si107": [4.04, 10.19, 7.76], "Si108": [3.27, 5.05, 8.63], "Si109": [5.71, 8.76, 1.49], "Ir110": [9.74, 10.73, 10.17]}}, "gap_in_hse06_ev": 4.71, "gap_in_r2scan_ev": 3.81, "levels": [{"charges": "+1/0", "above_valence_edge_in_hse06_ev": 0.72, "below_conduction_edge_in_hse06_ev": 3.99, "above_valence_edge_in_r2scan_ev": 0.28}, {"charges": "0/−1", "above_valence_edge_in_hse06_ev": 1.56, "below_conduction_edge_in_hse06_ev": 3.15, "above_valence_edge_in_r2scan_ev": 0.9}, {"charges": "−1/−2", "above_valence_edge_in_hse06_ev": 2.75, "below_conduction_edge_in_hse06_ev": 1.96, "above_valence_edge_in_r2scan_ev": 2.23}], "vertical_levels": [{"from_charge": "+1", "to_charge": "0", "above_valence_edge_in_hse06_ev": 1.74, "below_conduction_edge_in_hse06_ev": 2.97}, {"from_charge": "0", "to_charge": "+1", "above_valence_edge_in_hse06_ev": -0.18, "below_conduction_edge_in_hse06_ev": 4.9, "notes_on_hse06": ["Here it lies within the valence band."]}, {"from_charge": "0", "to_charge": "−1", "above_valence_edge_in_hse06_ev": 2.83, "below_conduction_edge_in_hse06_ev": 1.88}, {"from_charge": "−1", "to_charge": "0", "above_valence_edge_in_hse06_ev": 0.34, "below_conduction_edge_in_hse06_ev": 4.37}, {"from_charge": "−1", "to_charge": "−2", "above_valence_edge_in_hse06_ev": 3.89, "below_conduction_edge_in_hse06_ev": 0.82}, {"from_charge": "−2", "to_charge": "−1", "above_valence_edge_in_hse06_ev": 1.6, "below_conduction_edge_in_hse06_ev": 3.11}], "u_by_charge_in_hse06_ev": {"0": 0.84, "−1": 1.19}, "states_in_hse06": [{"charge": "+1", "unpaired_electrons": 0, "carriers": "on or beside the defect", "lowest_of_the_charges_tried_at_fermi_levels": "below 0.72 eV", "formation_energy_in_r2scan_ev": 6.75, "correction_included_in_hse06_ev": 0.45, "bonds_of_the_added_Ir": "O at 1.81, N at 1.82, N at 1.87, N at 1.96 Å", "other_minima": [{"uncorrected_energy_over_this_in_hse06_ev": 0.43, "unpaired_electrons": 2, "carriers": "some trapped elsewhere in the film"}], "unpaired_electrons_tried_in_either_method": [0, 2, 4], "starts": {"HSE06": 2, "r²SCAN": 21}, "largest_force_ev_per_angstrom": 0.017, "relaxed_positions_of_atoms_that_moved_over_0.15_angstrom": {"N18": [8.26, 0.32, 0.99], "N31": [10.42, 1.34, 9.92], "O63": [9.82, 9.78, 8.66], "Si94": [10.89, 2.41, 8.69], "Ir110": [9.58, 10.9, 10.07]}}, {"charge": "0", "unpaired_electrons": 1, "carriers": "on or beside the defect", "lowest_of_the_charges_tried_at_fermi_levels": "above 0.72 eV and below 1.56 eV", "formation_energy_in_r2scan_ev": 7.03, "bonds_of_the_added_Ir": "N at 1.88, O at 1.90, N at 1.91, N at 1.97 Å", "atoms_with_most_spin": [{"atom": "Ir110", "spin": 0.55}, {"atom": "O63", "spin": 0.18, "from_the_added_atom_angstrom": 1.9, "bonds": "Si at 1.69, Ir at 1.90 Å"}], "other_minima": [{"uncorrected_energy_over_this_in_hse06_ev": 0.59, "unpaired_electrons": 1, "carriers": "some trapped elsewhere in the film"}, {"uncorrected_energy_over_this_in_hse06_ev": 1.04, "unpaired_electrons": 3}], "unpaired_electrons_tried_in_either_method": [1, 3, 5], "starts": {"HSE06": 3, "r²SCAN": 21}, "largest_force_ev_per_angstrom": 0.036, "relaxed_positions_of_atoms_that_moved_over_0.15_angstrom": {"N18": [8.16, 0.29, 1.07], "N27": [0.05, 7.84, 7.81], "N31": [10.45, 1.26, 9.82], "O52": [0.6, 1.58, 7.64], "O63": [10.06, 9.87, 8.61], "Si71": [7.0, 1.44, 0.45], "Si94": [10.92, 2.33, 8.65], "Ir110": [9.53, 10.85, 10.14]}}, {"charge": "−1", "unpaired_electrons": 0, "carriers": "on or beside the defect", "lowest_of_the_charges_tried_at_fermi_levels": "above 1.56 eV and below 2.75 eV", "formation_energy_in_r2scan_ev": 7.93, "correction_included_in_hse06_ev": 0.08, "bonds_of_the_added_Ir": "N at 1.91, O at 1.94, N at 1.99, N at 2.01, Si at 2.32 Å", "other_minima": [{"uncorrected_energy_over_this_in_hse06_ev": 0.49, "unpaired_electrons": 2}], "unpaired_electrons_tried_in_either_method": [0, 2, 4], "starts": {"HSE06": 2, "r²SCAN": 18}, "largest_force_ev_per_angstrom": 0.035, "relaxed_positions_of_atoms_that_moved_over_0.15_angstrom": {"N4": [10.76, 3.17, 1.37], "N5": [10.75, 9.58, 0.36], "N6": [0.55, 3.36, 9.78], "N8": [11.37, 5.09, 3.38], "N18": [8.12, 0.2, 1.09], "N27": [-0.01, 7.83, 7.85], "N31": [10.76, 1.24, 9.67], "N39": [0.87, 0.48, 1.59], "O46": [0.47, 2.01, 3.74], "O52": [0.7, 1.7, 7.54], "O53": [2.34, 8.56, 9.15], "O56": [0.55, 7.26, 10.09], "O58": [0.29, 3.62, 5.83], "O59": [11.0, 6.51, 5.58], "O63": [10.15, 9.99, 8.7], "O65": [7.78, 2.19, 10.08], "Si71": [7.0, 1.4, 0.45], "Si74": [8.86, 10.76, 2.5], "Si84": [-0.28, 1.42, 0.84], "Si86": [10.87, 4.39, 0.14], "Si94": [11.08, 2.45, 8.62], "Ir110": [9.6, 11.02, 10.25]}}, {"charge": "−2", "unpaired_electrons": 1, "carriers": "on or beside the defect", "lowest_of_the_charges_tried_at_fermi_levels": "above 2.75 eV", "formation_energy_in_r2scan_ev": 10.16, "correction_included_in_hse06_ev": 0.66, "bonds_of_the_added_Ir": "O at 1.94, N at 2.01, N at 2.01, N at 2.07, Si at 2.27 Å", "atoms_with_most_spin": [{"atom": "Ir110", "spin": 0.63}, {"atom": "N31", "spin": 0.1, "from_the_added_atom_angstrom": 2.0, "bonds": "Si at 1.62, Si at 1.66, Ir at 2.01 Å"}], "unpaired_electrons_tried_in_either_method": [1, 3], "starts": {"HSE06": 1, "r²SCAN": 14}, "largest_force_ev_per_angstrom": 0.02, "relaxed_positions_of_atoms_that_moved_over_0.15_angstrom": {"N5": [10.77, 9.23, 0.53], "N6": [0.52, 3.32, 9.84], "N18": [8.08, 0.28, 1.11], "N27": [0.05, 7.71, 7.81], "N28": [7.38, 9.4, 8.24], "N31": [10.23, 1.49, 9.73], "N33": [9.87, 3.09, 7.51], "N39": [0.88, 0.44, 1.41], "O52": [0.63, 1.64, 7.66], "O53": [2.38, 8.49, 9.14], "O56": [0.67, 7.07, 10.03], "O58": [0.32, 3.57, 5.82], "O59": [11.01, 6.48, 5.54], "O63": [10.61, 9.92, 8.84], "O64": [2.4, 6.13, 7.99], "Si84": [-0.42, 1.36, 0.85], "Si85": [1.43, 7.26, 8.61], "Si86": [10.82, 4.34, 0.21], "Si94": [10.97, 2.48, 8.68], "Si104": [0.48, 9.85, 1.65], "Si105": [10.76, 8.4, 9.46], "Ir110": [9.72, 10.78, 10.34]}}]}